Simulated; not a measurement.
{"material": "Fdd2 PdF₄(110) on P6₃/m Si₃N₄(11-20)", "family": "junctions of semiconductors and insulators", "design": {"substrate": "Si3N4", "film": "PdF4", "fit": 1}, "method": "One abrupt interface between two stoichiometric slabs in vacuum, at 0 K, with the film strained to the substrate. Indices are on the axes of each space group's standard setting. Each crystal was relaxed beforehand in r²SCAN+rVV10 in VASP. The learned potential PET-MAD ranked its faces and endings, and with D3 chose the arrangement, and but for magnetic metals and some other magnets set the film's thinning and inner displacements and each slab's far face, which DFT holds as they are. r²SCAN+rVV10 in our DFT code (PAW, 480 eV, dipole correction) relaxed up to 6 Å on each side of the interface, and the same atoms of each slab alone, for up to three pairs of endings. The values are those of the pair with the highest work of separation less the cost of its two cuts, which is the potential's less what the bare slabs gain in DFT. Band edges are those of the unstrained bulk crystals in HSE06, plus any spin–orbit shift from r²SCAN in VASP, lined up by the atoms' potentials in each slab's middle, and followed to the interface along any field there.", "check_against_measurements": {"summary": "The valence offsets were compared with published measurements on 103 pairs, whatever face was measured, and the conduction offsets on 40, many of them derived from measured gaps. They were 0.91 and 0.93 eV off (root mean square). Half of the valence offsets were within 0.38 eV, but 19 missed by over 1 eV, and the worst by 3.9 eV. Sorted afterwards, those with a face that is said to be made neutral by a partly filled plane, or with a warning of a field, did no better than predicting no change, and those with a gap of over 6 eV were about 1.2 eV off. The work and the dipole are unchecked. About a fifth of the library was added after this comparison: most of its magnets, ordered alloys and semimetals, every crystal of over 24 atoms, and those with Pr, Nd or a noble gas.", "properties": {"valence offset": {"bar": "missed, with a mean error in a change of 0.92 eV, against a bar of 0.35 and 1.76 for predicting no change", "least_change_taken_as_resolved": "0.95 eV"}, "conduction offset": {"bar": "missed, with a mean error in a change of 0.70 eV, against a bar of 0.35 and 1.42 for predicting no change", "least_change_taken_as_resolved": "0.95 eV"}}}, "warnings": ["Nothing tests how far the two crystals would react in time, or whether this interface could be grown. Other faces, endings or oxygen contents can give very different values."], "caution": "Some of these results are doubtful; see the notes after them.", "substrate": {"formula": "Si3N4", "space_group": "P6_3/m", "lattice_lengths_A": [7.597, 7.597, 2.903], "face": "(11-20)", "cells_in_the_ending": 1, "outer_planes_before_relaxing": "N, Si₂N at 1.0 Å, N at 1.4 Å, SiN₂ at 2.4 Å (the cut goes through a plane of Si₂N₂, and leaves it partly filled, with N)", "on_the_relaxed_bare_face": "each element's outermost atom lies at a depth of 0.0 Å for N and 0.6 Å for Si", "hse06_gap_eV": 5.79, "r2scan_rvv10_gap_without_spin_orbit_coupling_eV": 4.97, "spin_orbit_coupling_included": false, "bare_ionisation_energy_eV": 10.05, "bare_electron_affinity_eV": 4.26}, "film": {"formula": "PdF4", "space_group": "Fdd2", "lattice_lengths_A": [9.1, 9.437, 5.586], "face": "(110)", "cells_in_the_ending": 1, "outer_planes_before_relaxing": "F, F at 0.6 Å, Pd₂F₂ at 1.8 Å, F₂ at 2.1 Å (the cut goes through a plane of F₂, and leaves it partly filled, with F)", "on_the_relaxed_bare_face": "each element's outermost atom lies at a depth of 0.0 Å for F and 1.8 Å for Pd", "note": "The lattice lengths are the unstrained crystal's, and the bare levels the strained film's.", "hse06_gap_eV": 2.96, "r2scan_rvv10_gap_without_spin_orbit_coupling_eV": 1.27, "spin_orbit_coupling_included": true, "bare_ionisation_energy_eV": 10.67, "bare_electron_affinity_eV": 7.71}, "fit": "2 cells of PdF₄(110) on 2 of Si₃N₄(11-20), with [001] along [0001], in 76.4 Å² and 280 atoms; the film is strained by +3.9% and +0.4% in the plane and −1.4% along its normal", "values": {"valence_offset_eV": 0.79, "conduction_offset_eV": -2.05, "work_of_separation_J_per_m2": 3.1, "shortest_distance_across_A": 1.45, "interface_dipole_eV": 1.4, "alignment": "straddling (type I), with the lower conduction edge in PdF₄ and the higher valence edge in PdF₄"}, "standard_errors": {"valence_offset_eV": 0.07, "conduction_offset_eV": 0.07, "interface_dipole_eV": 0.07}, "definitions": {"valence_offset_eV": "The film's valence edge less the substrate's.", "conduction_offset_eV": "The film's conduction edge less the substrate's.", "work_of_separation_J_per_m2": "The energy to part the interface into two relaxed slabs, with the film still strained.", "shortest_distance_across_A": "The shortest distance between an atom of the substrate and one of the film.", "interface_dipole_eV": "How far joining raises the film's levels against the substrate's, from where a common vacuum level puts them.", "standard_errors": "Rough allowances for tied endings, a field in a slab, charge in r²SCAN's bands or a semimetal's gap on the k-mesh. They aren't statistical, and leave out the method's own error."}, "search": ["the learned potential PET-MAD, with D3's dispersion, relaxed 32 placings of 2 pairs of endings, and has a work of separation of 2.65 J/m² for this one", "Si₃N₄ ends, before relaxing and in one cell of its face, in N, Si₂N at 1.0 Å, N at 1.4 Å, SiN₂ at 2.4 Å (the cut goes through a plane of Si₂N₂, and leaves it partly filled, with N)", "PdF₄ ends, before relaxing and in one cell of its face, in F, F at 0.6 Å, Pd₂F₂ at 1.8 Å, F₂ at 2.1 Å (the cut goes through a plane of F₂, and leaves it partly filled, with F)"], "other_endings": ["in the same DFT with Si₃N₄ ending in Si₂N, N at 1.1 Å, N at 1.4 Å, SiN₂ at 2.3 Å (the cut goes through a plane of Si₂N₂, and leaves it partly filled, with Si₂N), which ranks 0.57 J/m² behind: valence offset −0.86 eV, conduction offset −3.70 eV, dipole +3.15 eV and work of separation 3.01 J/m², with a bare ionisation energy of 6.65 eV for Si₃N₄ and F–Si nearest across (its joined cell's furthest atom, of F, moved 2.39 Å; less sure, for a field in a slab, next to no gap in the joined cell, states deep in a bare slab's gap, a rearranged joined cell, a rearranged bare slab and the start of a reaction or of mixing)"], "bonding": "shortest distance across 1.45 Å (F–N, the film's atom first); contacts within 1.17 times their covalent radii and 0.7 Å of both atoms' shortest: F–N 2.6 per nm² at 1.45–1.46 Å, F–Si 3.9 per nm² at 1.55–1.59 Å, Pd–N 2.6 per nm² at 2.07–2.14 Å", "structure": {"cell_A": [[5.805, 0.0, 0.0], [0.0, 13.159, 0.0], [0.0, 0.0, 56.0]], "symbols": "N Si N Si N Si N N Si N N Si N Si Si N Si N N Si N N Si N N Si N Si Si N Si N N Si N N Si N N Si N Si Si N Si N N Si N N Si N N Si N Si Si N Si N N Si N N Si N Si N Si N N Si N Si N Si N N Si N N Si N Si Si N Si N N Si N N Si N N Si N Si Si N Si N N Si N N Si N N Si N Si Si N Si N N Si N N Si N N Si N Si Si N Si N N Si N N Si N Si N Si N F F F F Pd Pd F F F F F F F F Pd Pd F F F F F F F F Pd Pd F F F F F F F F Pd Pd F F F F F F F F Pd Pd F F F F F F F F Pd Pd F F F F F F F F Pd Pd F F F F F F F F Pd Pd F F F F F F F F Pd Pd F F F F F F F F Pd Pd F F F F F F F F Pd Pd F F F F F F F F Pd Pd F F F F F F F F Pd Pd F F F F F F F F Pd Pd F F F F", "substrate_atoms": 140, "positions_from_the_learned_potential_A": [[2.18, 8.69, 6.51], [0.72, 8.3, 7.09], [0.72, 6.36, 7.37], [2.18, 5.62, 7.79], [0.72, 2.19, 7.81], [2.18, 2.52, 8.48], [2.17, 4.36, 8.85], [0.72, 8.64, 8.93], [0.73, 10.05, 9.78], [2.18, 10.93, 9.98], [2.18, 2.01, 10.24], [0.73, 7.56, 10.22], [2.18, 6.65, 10.35], [2.18, 4.88, 10.45], [0.72, 1.58, 11.03], [0.72, 12.98, 11.26], [2.18, 12.09, 11.33], [0.73, 4.54, 11.3], [0.73, 8.87, 11.51], [2.18, 9.28, 12.47], [2.18, 10.97, 12.67], [0.73, 2.19, 12.67], [0.73, 3.91, 12.88], [2.18, 4.41, 13.69], [2.18, 8.55, 14.04], [0.73, 1.15, 14.05], [2.18, 0.2, 14.07], [2.18, 11.64, 14.26], [0.73, 8.1, 14.87], [0.73, 6.38, 15.06], [2.18, 5.43, 15.09], [0.73, 11.19, 15.1], [0.73, 2.17, 15.44], [2.18, 2.67, 16.25], [2.18, 4.39, 16.47], [0.73, 8.77, 16.47], [0.73, 10.49, 16.68], [2.18, 10.99, 17.49], [2.18, 1.97, 17.84], [0.73, 7.73, 17.84], [2.18, 6.78, 17.87], [2.18, 5.06, 18.06], [0.73, 1.52, 18.67], [0.73, 12.96, 18.86], [2.18, 12.01, 18.89], [0.73, 4.61, 18.9], [0.73, 8.75, 19.24], [2.18, 9.25, 20.05], [2.19, 10.97, 20.25], [0.74, 2.17, 20.26], [0.7, 3.87, 20.46], [2.19, 4.23, 21.46], [2.17, 8.58, 21.63], [0.73, 1.1, 21.63], [2.19, 0.18, 21.68], [2.19, 11.6, 21.87], [0.72, 8.18, 22.48], [0.73, 6.43, 22.54], [2.19, 5.59, 22.7], [0.72, 11.15, 22.68], [0.76, 2.2, 22.98], [2.2, 3.08, 23.09], [2.19, 4.47, 23.99], [0.71, 8.77, 24.07], [0.76, 10.51, 24.3], [2.15, 10.97, 25.15], [0.67, 7.69, 25.43], [2.13, 6.77, 25.44], [2.1, 5.03, 25.68], [0.72, 4.49, 26.38], [5.08, 8.69, 6.51], [3.63, 8.3, 7.09], [3.63, 6.36, 7.37], [5.08, 5.62, 7.79], [3.63, 2.19, 7.81], [5.08, 2.52, 8.48], [5.08, 4.36, 8.85], [3.63, 8.64, 8.93], [3.63, 10.05, 9.78], [5.08, 10.93, 9.98], [5.08, 2.01, 10.24], [3.63, 7.56, 10.22], [5.08, 6.65, 10.35], [5.08, 4.88, 10.45], [3.63, 1.58, 11.03], [3.63, 12.98, 11.26], [5.08, 12.09, 11.33], [3.63, 4.54, 11.3], [3.63, 8.87, 11.51], [5.08, 9.28, 12.47], [5.08, 10.97, 12.67], [3.63, 2.19, 12.67], [3.63, 3.91, 12.88], [5.08, 4.41, 13.69], [5.08, 8.55, 14.04], [3.63, 1.15, 14.05], [5.08, 0.2, 14.07], [5.08, 11.64, 14.26], [3.63, 8.1, 14.87], [3.63, 6.38, 15.06], [5.08, 5.43, 15.09], [3.63, 11.19, 15.1], [3.63, 2.17, 15.44], [5.08, 2.67, 16.25], [5.08, 4.39, 16.47], [3.63, 8.77, 16.47], [3.63, 10.49, 16.68], [5.08, 10.99, 17.49], [5.08, 1.97, 17.84], [3.63, 7.73, 17.84], [5.08, 6.78, 17.87], [5.08, 5.06, 18.06], [3.63, 1.52, 18.67], [3.63, 12.96, 18.86], [5.08, 12.01, 18.89], [3.63, 4.61, 18.9], [3.63, 8.75, 19.24], [5.08, 9.25, 20.05], [5.07, 10.97, 20.25], [3.63, 2.17, 20.27], [3.66, 3.87, 20.46], [5.09, 4.43, 21.25], [5.07, 8.6, 21.64], [3.65, 1.09, 21.64], [5.09, 0.18, 21.69], [5.08, 11.6, 21.87], [3.63, 8.17, 22.46], [3.66, 6.42, 22.55], [5.11, 5.46, 22.64], [3.64, 11.15, 22.7], [3.64, 2.21, 22.98], [5.11, 2.72, 23.78], [5.15, 4.41, 23.97], [3.62, 8.78, 24.04], [3.56, 10.51, 24.36], [5.08, 11.09, 24.98], [3.55, 7.74, 25.43], [4.99, 6.77, 25.43], [5.09, 5.03, 25.68], [3.59, 4.35, 26.07], [5.24, 12.59, 49.49], [5.41, 9.57, 49.02], [3.89, 7.52, 47.81], [0.87, 7.55, 47.78], [5.17, 12.78, 47.66], [0.78, 9.49, 47.61], [0.86, 11.42, 47.48], [3.89, 11.46, 47.51], [5.33, 9.36, 46.26], [2.29, 9.4, 46.29], [5.2, 13.0, 45.68], [2.44, 13.01, 45.67], [1.0, 10.93, 44.51], [3.78, 10.96, 44.52], [2.28, 9.61, 44.36], [3.72, 12.9, 44.35], [3.78, 8.26, 44.21], [1.0, 8.29, 44.19], [2.43, 12.77, 43.03], [5.26, 12.8, 43.03], [2.35, 9.85, 42.43], [5.32, 9.86, 42.43], [3.89, 7.74, 41.28], [0.9, 7.8, 41.28], [5.2, 13.03, 41.12], [0.81, 9.73, 41.12], [0.89, 11.67, 40.97], [3.87, 11.77, 40.93], [5.33, 9.6, 39.8], [2.35, 9.63, 39.8], [5.25, 0.1, 39.2], [2.42, 0.12, 39.2], [0.99, 11.15, 38.06], [3.8, 11.21, 38.06], [2.3, 9.86, 37.89], [3.72, 13.14, 37.89], [3.8, 8.5, 37.74], [0.97, 8.6, 37.7], [2.43, 13.01, 36.57], [5.26, 13.04, 36.57], [2.35, 10.09, 35.97], [5.32, 10.1, 35.97], [3.89, 7.98, 34.83], [0.9, 8.04, 34.83], [5.2, 0.12, 34.66], [0.81, 9.97, 34.66], [0.89, 11.91, 34.51], [3.87, 12.01, 34.47], [5.33, 9.84, 33.34], [2.35, 9.87, 33.34], [5.25, 6.92, 32.74], [2.42, 6.93, 32.74], [1.02, 11.27, 31.36], [3.8, 11.45, 31.52], [2.39, 10.03, 31.31], [3.69, 0.27, 31.38], [3.92, 8.69, 31.29], [1.11, 8.63, 30.99], [2.4, 0.17, 30.08], [5.0, 0.28, 29.92], [2.52, 10.08, 29.43], [0.91, 12.09, 28.72], [5.47, 9.87, 29.11], [0.72, 8.66, 26.71], [0.13, 8.06, 29.28], [1.67, 11.62, 27.1], [0.52, 0.07, 26.6], [3.55, 12.63, 27.31], [5.2, 10.86, 26.4], [3.43, 8.87, 26.52], [5.24, 6.01, 49.49], [5.41, 2.99, 49.02], [3.89, 0.94, 47.81], [0.87, 0.98, 47.78], [5.17, 6.2, 47.66], [0.78, 2.91, 47.61], [0.86, 4.84, 47.48], [3.89, 4.88, 47.51], [5.33, 2.78, 46.26], [2.29, 2.82, 46.29], [5.2, 6.42, 45.68], [2.44, 6.43, 45.67], [1.0, 4.35, 44.51], [3.78, 4.38, 44.52], [2.28, 3.03, 44.36], [3.72, 6.32, 44.35], [3.78, 1.68, 44.21], [1.0, 1.72, 44.19], [2.43, 6.19, 43.03], [5.26, 6.22, 43.03], [2.35, 3.27, 42.43], [5.32, 3.29, 42.43], [3.89, 1.16, 41.28], [0.9, 1.22, 41.28], [5.2, 6.45, 41.12], [0.81, 3.15, 41.12], [0.89, 5.09, 40.97], [3.87, 5.19, 40.93], [5.33, 3.02, 39.8], [2.35, 3.05, 39.8], [5.25, 6.68, 39.2], [2.42, 6.69, 39.2], [0.99, 4.57, 38.06], [3.8, 4.63, 38.06], [2.3, 3.28, 37.89], [3.72, 6.56, 37.89], [3.8, 1.92, 37.74], [0.97, 2.02, 37.7], [2.43, 6.43, 36.57], [5.26, 6.46, 36.57], [2.35, 3.51, 35.97], [5.32, 3.52, 35.97], [3.89, 1.4, 34.83], [0.9, 1.46, 34.83], [5.2, 6.69, 34.66], [0.81, 3.39, 34.66], [0.89, 5.33, 34.51], [3.87, 5.43, 34.47], [5.33, 3.26, 33.34], [2.35, 3.29, 33.34], [5.25, 0.34, 32.74], [2.42, 0.35, 32.74], [1.03, 4.96, 31.69], [3.72, 4.84, 31.75], [2.22, 3.56, 31.42], [3.75, 6.74, 31.46], [3.7, 2.2, 31.19], [0.98, 2.21, 31.2], [2.56, 6.58, 30.04], [5.31, 6.56, 30.33], [2.11, 3.89, 29.47], [5.27, 3.94, 30.04], [3.48, 1.92, 28.38], [0.39, 2.32, 28.15], [4.89, 0.82, 27.85], [0.38, 4.27, 28.44], [0.89, 6.23, 28.49], [4.61, 7.52, 28.07], [4.4, 4.82, 27.66], [5.1, 1.99, 25.18]], "relaxed_positions_A": [[2.18, 8.69, 6.51], [0.72, 8.3, 7.09], [0.72, 6.36, 7.37], [2.18, 5.62, 7.79], [0.72, 2.19, 7.81], [2.18, 2.52, 8.48], [2.17, 4.36, 8.85], [0.72, 8.64, 8.93], [0.73, 10.05, 9.78], [2.18, 10.93, 9.98], [2.18, 2.01, 10.24], [0.73, 7.56, 10.22], [2.18, 6.65, 10.35], [2.18, 4.88, 10.45], [0.72, 1.58, 11.03], [0.72, 12.98, 11.26], [2.18, 12.09, 11.33], [0.73, 4.54, 11.3], [0.73, 8.87, 11.51], [2.18, 9.28, 12.47], [2.18, 10.97, 12.67], [0.73, 2.19, 12.67], [0.73, 3.91, 12.88], [2.18, 4.41, 13.69], [2.18, 8.55, 14.04], [0.73, 1.15, 14.05], [2.18, 0.2, 14.07], [2.18, 11.64, 14.26], [0.73, 8.1, 14.87], [0.73, 6.38, 15.06], [2.18, 5.43, 15.09], [0.73, 11.19, 15.1], [0.73, 2.17, 15.44], [2.18, 2.67, 16.25], [2.18, 4.39, 16.47], [0.73, 8.77, 16.47], [0.73, 10.49, 16.68], [2.18, 10.99, 17.49], [2.18, 1.97, 17.84], [0.73, 7.73, 17.84], [2.18, 6.78, 17.87], [2.18, 5.06, 18.06], [0.73, 1.52, 18.67], [0.73, 12.96, 18.86], [2.18, 12.01, 18.89], [0.73, 4.61, 18.9], [0.73, 8.75, 19.24], [2.18, 9.25, 20.05], [2.19, 10.97, 20.25], [0.73, 2.18, 20.26], [0.72, 3.88, 20.48], [2.19, 4.25, 21.45], [2.19, 8.6, 21.63], [0.74, 1.11, 21.63], [2.2, 0.19, 21.65], [2.21, 11.61, 21.87], [0.73, 8.19, 22.48], [0.73, 6.45, 22.55], [2.2, 5.6, 22.73], [0.75, 11.15, 22.65], [0.75, 2.23, 22.95], [2.21, 3.09, 23.14], [2.2, 4.5, 24.03], [0.76, 8.78, 24.07], [0.82, 10.51, 24.28], [2.16, 11.05, 25.14], [0.78, 7.73, 25.45], [2.23, 6.78, 25.5], [2.14, 5.03, 25.74], [0.74, 4.46, 26.43], [5.08, 8.69, 6.51], [3.63, 8.3, 7.09], [3.63, 6.36, 7.37], [5.08, 5.62, 7.79], [3.63, 2.19, 7.81], [5.08, 2.52, 8.48], [5.08, 4.36, 8.85], [3.63, 8.64, 8.93], [3.63, 10.05, 9.78], [5.08, 10.93, 9.98], [5.08, 2.01, 10.24], [3.63, 7.56, 10.22], [5.08, 6.65, 10.35], [5.08, 4.88, 10.45], [3.63, 1.58, 11.03], [3.63, 12.98, 11.26], [5.08, 12.09, 11.33], [3.63, 4.54, 11.3], [3.63, 8.87, 11.51], [5.08, 9.28, 12.47], [5.08, 10.97, 12.67], [3.63, 2.19, 12.67], [3.63, 3.91, 12.88], [5.08, 4.41, 13.69], [5.08, 8.55, 14.04], [3.63, 1.15, 14.05], [5.08, 0.2, 14.07], [5.08, 11.64, 14.26], [3.63, 8.1, 14.87], [3.63, 6.38, 15.06], [5.08, 5.43, 15.09], [3.63, 11.19, 15.1], [3.63, 2.17, 15.44], [5.08, 2.67, 16.25], [5.08, 4.39, 16.47], [3.63, 8.77, 16.47], [3.63, 10.49, 16.68], [5.08, 10.99, 17.49], [5.08, 1.97, 17.84], [3.63, 7.73, 17.84], [5.08, 6.78, 17.87], [5.08, 5.06, 18.06], [3.63, 1.52, 18.67], [3.63, 12.96, 18.86], [5.08, 12.01, 18.89], [3.63, 4.61, 18.9], [3.63, 8.75, 19.24], [5.08, 9.25, 20.05], [5.08, 10.97, 20.25], [3.65, 2.18, 20.26], [3.66, 3.88, 20.48], [5.09, 4.43, 21.26], [5.09, 8.61, 21.63], [3.67, 1.11, 21.64], [5.11, 0.17, 21.67], [5.09, 11.59, 21.88], [3.64, 8.2, 22.49], [3.65, 6.45, 22.54], [5.09, 5.51, 22.64], [3.65, 11.16, 22.72], [3.67, 2.22, 22.98], [5.12, 2.77, 23.8], [5.1, 4.46, 23.99], [3.64, 8.78, 24.08], [3.58, 10.51, 24.4], [5.13, 11.12, 24.94], [3.67, 7.76, 25.51], [5.13, 6.81, 25.46], [5.18, 5.07, 25.64], [3.68, 4.44, 26.27], [4.54, 12.37, 49.55], [4.71, 9.35, 49.08], [3.19, 7.3, 47.87], [0.17, 7.33, 47.84], [4.47, 12.56, 47.72], [0.09, 9.27, 47.67], [0.16, 11.2, 47.55], [3.19, 11.24, 47.58], [4.63, 9.14, 46.32], [1.6, 9.18, 46.35], [4.51, 12.78, 45.74], [1.74, 12.79, 45.73], [0.3, 10.71, 44.57], [3.08, 10.74, 44.58], [1.58, 9.39, 44.42], [3.02, 12.68, 44.41], [3.08, 8.04, 44.27], [0.3, 8.07, 44.25], [1.73, 12.55, 43.09], [4.56, 12.58, 43.09], [1.65, 9.63, 42.49], [4.62, 9.64, 42.49], [3.19, 7.52, 41.35], [0.2, 7.58, 41.35], [4.5, 12.81, 41.18], [0.12, 9.51, 41.18], [0.19, 11.45, 41.03], [3.18, 11.55, 40.99], [4.63, 9.38, 39.86], [1.66, 9.41, 39.86], [4.55, -0.12, 39.26], [1.72, -0.1, 39.26], [0.29, 10.93, 38.12], [3.1, 10.99, 38.12], [1.6, 9.64, 37.95], [3.02, 12.92, 37.95], [3.1, 8.28, 37.8], [0.27, 8.38, 37.76], [1.73, 12.79, 36.63], [4.56, 12.82, 36.63], [1.65, 9.87, 36.03], [4.62, 9.88, 36.03], [3.19, 7.76, 34.89], [0.2, 7.82, 34.89], [4.5, -0.1, 34.72], [0.12, 9.75, 34.72], [0.19, 11.69, 34.57], [3.18, 11.79, 34.53], [4.63, 9.62, 33.4], [1.66, 9.65, 33.4], [4.55, 6.7, 32.81], [1.72, 6.71, 32.8], [0.35, 11.12, 31.43], [3.08, 11.22, 31.64], [1.67, 9.84, 31.38], [3.02, 0.04, 31.49], [3.17, 8.46, 31.28], [0.33, 8.47, 31.01], [1.79, -0.04, 30.12], [4.46, 0.13, 30.1], [1.91, 10.02, 29.54], [0.28, 12.34, 28.44], [5.25, 9.52, 28.56], [0.84, 8.72, 26.66], [-0.73, 7.84, 29.33], [1.44, 11.67, 26.98], [-1.3, 0.19, 26.25], [3.21, 11.91, 27.93], [5.34, 10.99, 26.38], [3.67, 9.02, 26.48], [4.54, 5.79, 49.55], [4.71, 2.77, 49.08], [3.19, 0.72, 47.87], [0.17, 0.76, 47.84], [4.47, 5.98, 47.72], [0.09, 2.69, 47.67], [0.16, 4.62, 47.55], [3.19, 4.66, 47.58], [4.63, 2.56, 46.32], [1.6, 2.6, 46.35], [4.51, 6.2, 45.74], [1.74, 6.21, 45.73], [0.3, 4.13, 44.57], [3.08, 4.16, 44.58], [1.58, 2.81, 44.42], [3.02, 6.1, 44.41], [3.08, 1.46, 44.27], [0.3, 1.5, 44.25], [1.73, 5.97, 43.09], [4.56, 6.0, 43.09], [1.65, 3.05, 42.49], [4.62, 3.07, 42.49], [3.19, 0.94, 41.35], [0.2, 1.0, 41.35], [4.5, 6.24, 41.18], [0.12, 2.93, 41.18], [0.19, 4.87, 41.03], [3.18, 4.97, 40.99], [4.63, 2.8, 39.86], [1.66, 2.83, 39.86], [4.55, 6.46, 39.26], [1.72, 6.47, 39.26], [0.29, 4.35, 38.12], [3.1, 4.41, 38.12], [1.6, 3.07, 37.95], [3.02, 6.34, 37.95], [3.1, 1.7, 37.8], [0.27, 1.8, 37.76], [1.73, 6.21, 36.63], [4.56, 6.24, 36.63], [1.65, 3.29, 36.03], [4.62, 3.3, 36.03], [3.19, 1.18, 34.89], [0.2, 1.24, 34.89], [4.5, 6.47, 34.72], [0.12, 3.17, 34.72], [0.19, 5.11, 34.57], [3.18, 5.21, 34.53], [4.63, 3.04, 33.4], [1.66, 3.07, 33.4], [4.55, 0.12, 32.81], [1.72, 0.14, 32.8], [0.4, 4.66, 31.72], [3.11, 4.61, 31.75], [1.62, 3.3, 31.48], [3.05, 6.52, 31.54], [3.1, 1.96, 31.33], [0.37, 1.95, 31.32], [1.85, 6.39, 30.14], [4.54, 6.22, 30.32], [1.68, 3.57, 29.53], [4.79, 3.57, 29.88], [2.94, 1.4, 27.91], [-0.16, 1.86, 28.06], [4.43, 0.3, 28.12], [0.01, 3.98, 28.38], [0.18, 5.94, 28.5], [3.84, 7.19, 27.98], [3.73, 4.39, 27.71], [5.23, 2.16, 25.22]], "largest_force_eV_per_A": 0.23}, "notes_on_the_results": {"warnings": ["The slab of Si₃N₄ carries a field, by which its levels are put 0.45 eV higher at the interface than in its middle. The values are less sure for that.", "Alone, the slab of Si₃N₄ has states deep in its gap, as a face that isn't fully reconstructed does. Its bare levels, the dipole and the work may therefore be far from a real surface's, and so may the line-up where the crystals hardly bond.", "Alone, the slab of PdF₄ has states deep in its gap, as a face that isn't fully reconstructed does. Its bare levels, the dipole and the work may therefore be far from a real surface's, and so may the line-up where the crystals hardly bond.", "The joined cell has rearranged, moving an atom of F in PdF₄ by 2.9 Å, and another search could end elsewhere.", "The crystals have begun to react or mix, and the values include that. These atoms have lost at least half of their shortest bonds to their own crystal, and are bonded to the other: 3 F of PdF₄ (from Pd to Si).", "The calculated cell of PdF₄ differs in shape from its measured one by over 5%, so the fit and the strains may not be the real crystal's.", "Relaxation hadn't settled in the joined cell (0.23 eV/Å)."]}, "run_times": ["structure search with the learned potential PET-MAD and D3 (280 atoms): 1,093 s on 16 vCPUs (AMD EPYC).", "r²SCAN+rVV10 potentials and edges of a bulk crystal in our DFT code, 2 runs (10 to 14 atoms): 7 to 9 s each on 16 vCPUs (AMD EPYC).", "HSE06 band edges of a bulk crystal in our DFT code, 2 runs (10 to 14 atoms): 12 to 19 s each on 16 vCPUs (AMD EPYC, Intel Xeon).", "r²SCAN+rVV10 relaxation of a slab in our DFT code, 8 runs (140 to 280 atoms): 376 to 3,983 s each on 16 vCPUs (Intel Xeon).", "r²SCAN+rVV10 single point of a slab in our DFT code, 5 runs (140 to 280 atoms): 75 to 524 s each on 16 vCPUs (AMD EPYC, Intel Xeon)."]}